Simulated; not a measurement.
{"material": "amorphous Y₀.₉La₀.₁O₁.₅ on 4H-SiC", "family": "amorphous insulators on GaN and silicon carbide", "design": {"channel": "4H-SiC", "host": "Y", "guest": "La", "share": 0.1, "nitrogen": 0}, "what": "one periodic stack of amorphous Y₀.₉La₀.₁O₁.₅ and 4H-SiC(0001), with two interfaces", "formula": "La4Y32C120H24O66Si120", "method": "Quenched from the melt with the learned potential PET-MAD, and partly relaxed in r²SCAN with the channel's inner planes held. The barriers use this stack's line-up, HSE06 edges for the channel, and dielectric-dependent PBE0 edges for the vibrating glass. The channel is two mirrored halves, whose backs are capped with hydrogen and face each other across a gap.", "check_against_measurements": {"summary": "Barriers for holes were compared with 18 photoemission values from three groups, mostly of simple oxides on GaN. A change of insulator within one group's values was 0.63 eV off, against 1.03 eV for predicting no change, but among the metal oxides alone it was hardly better than predicting no change. Barriers for electrons failed the same check (1.6 eV off, no better than no change), and oxynitrides, the interface's own dipole and the other properties are unchecked.", "properties": {"barrier for holes": {"bar": "missed, with an error in a change of 0.63 eV, where 0.5 was allowed and predicting no change gives 1.03", "least_change_taken_as_resolved": "0.65 eV"}}, "failed": {"barrier for electrons": "an error in a change of 1.63 eV, against a bar of 0.50 and 1.60 for predicting no change"}}, "known_limit": "Against 12 measured cases on GaN and SiC, ten of this method's conduction edges were within about 0.8 eV, as often high as low. MgO's was about 3 eV too low, and that of an oxide of Al and Ti 1.5 eV too high. So a change in the barrier for electrons between insulators was no better than predicting none.", "caveats": ["By our own rule, a cell is partly crystallised if its cations' strongest Bragg peak is over half a perfect crystal's. Glassy ones have 0.15 to 0.4 of it, and some lie between.", "The hybrid's gaps of these glasses can miss those of real films by about 2 eV either way. Silica's is 9.9 eV against a measured 8.9 (Afanas'ev and Stesmans, 2000), and MgO's barriers on GaN are 2.3 eV for holes and 0.1 for electrons, against a measured 1.2 and 2.8 (Supardan and colleagues, 2019)."], "caution": "Some of these results are doubtful; see the notes after them.", "quench_ps": 13.8, "partly_crystallised": false, "strongest_bragg_peak_of_the_cations": 0.439, "barriers_ev": {"electrons": 0.506, "holes": 1.919}, "r2scan_gap_at_one_k_point_ev": 1.619, "largest_force_left_ev_angstrom": 0.094, "structure_from_learned_potential": {"lattice_angstrom": [[9.228, 5.328, 0.0], [-9.228, 5.328, 0.0], [0.0, 0.0, 45.417]], "sites_fractional": [["Si", 0.9992, 0.5023, 0.6043], ["Si", 0.1684, 0.8378, 0.5951], ["Si", 0.0003, 0.0101, 0.6035], ["Si", 0.163, 0.3359, 0.6029], ["Si", 0.3385, 0.6757, 0.6027], ["Si", 0.3307, 0.1699, 0.6043], ["Si", 0.4967, 0.5019, 0.6047], ["Si", 0.6644, 0.8366, 0.6037], ["Si", 0.505, 0.0064, 0.6049], ["Si", 0.6642, 0.3392, 0.6045], ["Si", 0.8339, 0.6675, 0.605], ["Si", 0.832, 0.1717, 0.6051], ["C", 0.167, 0.6693, 0.5894], ["C", 0.3365, 0.0044, 0.59], ["C", 0.1668, 0.1708, 0.5891], ["C", 0.3322, 0.5043, 0.5898], ["C", 0.502, 0.8404, 0.5889], ["C", 0.4973, 0.3358, 0.5901], ["C", 0.6674, 0.6686, 0.5908], ["C", 0.8318, 0.0043, 0.5899], ["C", 0.6668, 0.1725, 0.5904], ["C", 0.8337, 0.5036, 0.5902], ["C", 0.9996, 0.8379, 0.5906], ["C", 0.9973, 0.3363, 0.5896], ["Si", 0.1666, 0.6661, 0.5471], ["Si", 0.3351, 0.0015, 0.5474], ["Si", 0.1668, 0.1679, 0.5479], ["Si", 0.3335, 0.5006, 0.5482], ["Si", 0.501, 0.8349, 0.5479], ["Si", 0.4995, 0.3341, 0.5485], ["Si", 0.6665, 0.6664, 0.5487], ["Si", 0.8329, 0.0013, 0.5483], ["Si", 0.6671, 0.1677, 0.5486], ["Si", 0.8327, 0.4999, 0.5484], ["Si", 0.9988, 0.8338, 0.5475], ["Si", 0.9987, 0.3332, 0.5482], ["C", 0.1667, 0.5, 0.5342], ["C", 0.3333, 0.8333, 0.5342], ["C", 0.1667, 1.0, 0.5342], ["C", 0.3333, 0.3333, 0.5342], ["C", 0.5, 0.6667, 0.5342], ["C", 0.5, 0.1667, 0.5342], ["C", 0.6667, 0.5, 0.5342], ["C", 0.8333, 0.8333, 0.5342], ["C", 0.6667, 1.0, 0.5342], ["C", 0.8333, 0.3333, 0.5342], ["C", 0.0, 0.6667, 0.5342], ["C", 0.0, 0.1667, 0.5342], ["Si", 0.1667, 0.5, 0.4925], ["Si", 0.3333, 0.8333, 0.4925], ["Si", 0.1667, 1.0, 0.4925], ["Si", 0.3333, 0.3333, 0.4925], ["Si", 0.5, 0.6667, 0.4925], ["Si", 0.5, 0.1667, 0.4925], ["Si", 0.6667, 0.5, 0.4925], ["Si", 0.8333, 0.8333, 0.4925], ["Si", 0.6667, 1.0, 0.4925], ["Si", 0.8333, 0.3333, 0.4925], ["Si", 0.0, 0.6667, 0.4925], ["Si", 0.0, 0.1667, 0.4925], ["C", 0.1667, 0.6667, 0.4786], ["C", 0.3333, 0.0, 0.4786], ["C", 0.1667, 0.1667, 0.4786], ["C", 0.3333, 0.5, 0.4786], ["C", 0.5, 0.8333, 0.4786], ["C", 0.5, 0.3333, 0.4786], ["C", 0.6667, 0.6667, 0.4786], ["C", 0.8333, 0.0, 0.4786], ["C", 0.6667, 0.1667, 0.4786], ["C", 0.8333, 0.5, 0.4786], ["C", 0.0, 0.8333, 0.4786], ["C", 0.0, 0.3333, 0.4786], ["Si", 0.1667, 0.6667, 0.4371], ["Si", 0.3333, 0.0, 0.4371], ["Si", 0.1667, 0.1667, 0.4371], ["Si", 0.3333, 0.5, 0.4371], ["Si", 0.5, 0.8333, 0.4371], ["Si", 0.5, 0.3333, 0.4371], ["Si", 0.6667, 0.6667, 0.4371], ["Si", 0.8333, 0.0, 0.4371], ["Si", 0.6667, 0.1667, 0.4371], ["Si", 0.8333, 0.5, 0.4371], ["Si", 0.0, 0.8333, 0.4371], ["Si", 0.0, 0.3333, 0.4371], ["C", 1.0, 0.5, 0.4233], ["C", 0.1667, 0.8333, 0.4233], ["C", 0.0, 0.0, 0.4233], ["C", 0.1667, 0.3333, 0.4233], ["C", 0.3333, 0.6667, 0.4233], ["C", 0.3333, 0.1667, 0.4233], ["C", 0.5, 0.5, 0.4233], ["C", 0.6667, 0.8333, 0.4233], ["C", 0.5, 1.0, 0.4233], ["C", 0.6667, 0.3333, 0.4233], ["C", 0.8333, 0.6667, 0.4233], ["C", 0.8333, 0.1667, 0.4233], ["Si", 1.0, 0.5, 0.3816], ["Si", 0.1667, 0.8333, 0.3816], ["Si", 0.0, 0.0, 0.3816], ["Si", 0.1667, 0.3333, 0.3816], ["Si", 0.3333, 0.6667, 0.3816], ["Si", 0.3333, 0.1667, 0.3816], ["Si", 0.5, 0.5, 0.3816], ["Si", 0.6667, 0.8333, 0.3816], ["Si", 0.5, 1.0, 0.3816], ["Si", 0.6667, 0.3333, 0.3816], ["Si", 0.8333, 0.6667, 0.3816], ["Si", 0.8333, 0.1667, 0.3816], ["C", 0.1667, 0.6667, 0.3678], ["C", 0.3333, 0.0, 0.3678], ["C", 0.1667, 0.1667, 0.3678], ["C", 0.3333, 0.5, 0.3678], ["C", 0.5, 0.8333, 0.3678], ["C", 0.5, 0.3333, 0.3678], ["C", 0.6667, 0.6667, 0.3678], ["C", 0.8333, 0.0, 0.3678], ["C", 0.6667, 0.1667, 0.3678], ["C", 0.8333, 0.5, 0.3678], ["C", 0.0, 0.8333, 0.3678], ["C", 0.0, 0.3333, 0.3678], ["H", 0.1667, 0.6667, 0.3442], ["H", 0.3333, 0.0, 0.3442], ["H", 0.1667, 0.1667, 0.3442], ["H", 0.3333, 0.5, 0.3442], ["H", 0.5, 0.8333, 0.3442], ["H", 0.5, 0.3333, 0.3442], ["H", 0.6667, 0.6667, 0.3442], ["H", 0.8333, 0.0, 0.3442], ["H", 0.6667, 0.1667, 0.3442], ["H", 0.8333, 0.5, 0.3442], ["H", 0.0, 0.8333, 0.3442], ["H", 0.0, 0.3333, 0.3442], ["Si", 0.0003, 0.4966, 0.9995], ["Si", 0.1707, 0.8348, 0.0], ["Si", 0.0059, 0.001, 0.9982], ["Si", 0.1671, 0.3348, 0.9992], ["Si", 0.3309, 0.6665, 0.9998], ["Si", 0.337, 0.1662, 0.9996], ["Si", 0.5018, 0.4991, 0.9976], ["Si", 0.6687, 0.8308, 0.9984], ["Si", 0.5016, 0.9992, 0.0034], ["Si", 0.6704, 0.3289, 0.9985], ["Si", 0.8369, 0.6674, 0.9983], ["Si", 0.8354, 0.1577, 0.0003], ["C", 0.1656, 0.6649, 0.0142], ["C", 0.3358, 0.0009, 0.0148], ["C", 0.1703, 0.1682, 0.0132], ["C", 0.3359, 0.5007, 0.013], ["C", 0.5018, 0.8316, 0.0135], ["C", 0.5044, 0.3336, 0.0126], ["C", 0.6675, 0.6646, 0.0127], ["C", 0.8355, 0.9937, 0.0139], ["C", 0.6707, 0.1653, 0.0141], ["C", 0.8337, 0.4981, 0.013], ["C", 0.0027, 0.8337, 0.0132], ["C", 0.9992, 0.3299, 0.0139], ["Si", 0.1659, 0.666, 0.0553], ["Si", 0.3336, 0.0003, 0.056], ["Si", 0.1671, 0.1669, 0.0549], ["Si", 0.3339, 0.5, 0.0548], ["Si", 0.5005, 0.8329, 0.0554], ["Si", 0.5011, 0.3341, 0.0547], ["Si", 0.6668, 0.6662, 0.0546], ["Si", 0.834, 0.9985, 0.0551], ["Si", 0.6674, 0.1668, 0.0557], ["Si", 0.8332, 0.4998, 0.0548], ["Si", 1.0, 0.8333, 0.0548], ["Si", 1.0, 0.3328, 0.0552], ["C", 0.1667, 0.5, 0.0692], ["C", 0.3333, 0.8333, 0.0692], ["C", 0.1667, 1.0, 0.0692], ["C", 0.3333, 0.3333, 0.0692], ["C", 0.5, 0.6667, 0.0692], ["C", 0.5, 0.1667, 0.0692], ["C", 0.6667, 0.5, 0.0692], ["C", 0.8333, 0.8333, 0.0692], ["C", 0.6667, 1.0, 0.0692], ["C", 0.8333, 0.3333, 0.0692], ["C", 0.0, 0.6667, 0.0692], ["C", 0.0, 0.1667, 0.0692], ["Si", 0.1667, 0.5, 0.1109], ["Si", 0.3333, 0.8333, 0.1109], ["Si", 0.1667, 1.0, 0.1109], ["Si", 0.3333, 0.3333, 0.1109], ["Si", 0.5, 0.6667, 0.1109], ["Si", 0.5, 0.1667, 0.1109], ["Si", 0.6667, 0.5, 0.1109], ["Si", 0.8333, 0.8333, 0.1109], ["Si", 0.6667, 1.0, 0.1109], ["Si", 0.8333, 0.3333, 0.1109], ["Si", 0.0, 0.6667, 0.1109], ["Si", 0.0, 0.1667, 0.1109], ["C", 0.1667, 0.6667, 0.1248], ["C", 0.3333, 0.0, 0.1248], ["C", 0.1667, 0.1667, 0.1248], ["C", 0.3333, 0.5, 0.1248], ["C", 0.5, 0.8333, 0.1248], ["C", 0.5, 0.3333, 0.1248], ["C", 0.6667, 0.6667, 0.1248], ["C", 0.8333, 0.0, 0.1248], ["C", 0.6667, 0.1667, 0.1248], ["C", 0.8333, 0.5, 0.1248], ["C", 0.0, 0.8333, 0.1248], ["C", 0.0, 0.3333, 0.1248], ["Si", 0.1667, 0.6667, 0.1663], ["Si", 0.3333, 0.0, 0.1663], ["Si", 0.1667, 0.1667, 0.1663], ["Si", 0.3333, 0.5, 0.1663], ["Si", 0.5, 0.8333, 0.1663], ["Si", 0.5, 0.3333, 0.1663], ["Si", 0.6667, 0.6667, 0.1663], ["Si", 0.8333, 0.0, 0.1663], ["Si", 0.6667, 0.1667, 0.1663], ["Si", 0.8333, 0.5, 0.1663], ["Si", 0.0, 0.8333, 0.1663], ["Si", 0.0, 0.3333, 0.1663], ["C", 1.0, 0.5, 0.1801], ["C", 0.1667, 0.8333, 0.1801], ["C", 0.0, 0.0, 0.1801], ["C", 0.1667, 0.3333, 0.1801], ["C", 0.3333, 0.6667, 0.1801], ["C", 0.3333, 0.1667, 0.1801], ["C", 0.5, 0.5, 0.1801], ["C", 0.6667, 0.8333, 0.1801], ["C", 0.5, 1.0, 0.1801], ["C", 0.6667, 0.3333, 0.1801], ["C", 0.8333, 0.6667, 0.1801], ["C", 0.8333, 0.1667, 0.1801], ["Si", 1.0, 0.5, 0.2218], ["Si", 0.1667, 0.8333, 0.2218], ["Si", 0.0, 0.0, 0.2218], ["Si", 0.1667, 0.3333, 0.2218], ["Si", 0.3333, 0.6667, 0.2218], ["Si", 0.3333, 0.1667, 0.2218], ["Si", 0.5, 0.5, 0.2218], ["Si", 0.6667, 0.8333, 0.2218], ["Si", 0.5, 1.0, 0.2218], ["Si", 0.6667, 0.3333, 0.2218], ["Si", 0.8333, 0.6667, 0.2218], ["Si", 0.8333, 0.1667, 0.2218], ["C", 0.1667, 0.6667, 0.2356], ["C", 0.3333, 0.0, 0.2356], ["C", 0.1667, 0.1667, 0.2356], ["C", 0.3333, 0.5, 0.2356], ["C", 0.5, 0.8333, 0.2356], ["C", 0.5, 0.3333, 0.2356], ["C", 0.6667, 0.6667, 0.2356], ["C", 0.8333, 0.0, 0.2356], ["C", 0.6667, 0.1667, 0.2356], ["C", 0.8333, 0.5, 0.2356], ["C", 0.0, 0.8333, 0.2356], ["C", 0.0, 0.3333, 0.2356], ["H", 0.1667, 0.6667, 0.2592], ["H", 0.3333, 0.0, 0.2592], ["H", 0.1667, 0.1667, 0.2592], ["H", 0.3333, 0.5, 0.2592], ["H", 0.5, 0.8333, 0.2592], ["H", 0.5, 0.3333, 0.2592], ["H", 0.6667, 0.6667, 0.2592], ["H", 0.8333, 0.0, 0.2592], ["H", 0.6667, 0.1667, 0.2592], ["H", 0.8333, 0.5, 0.2592], ["H", 0.0, 0.8333, 0.2592], ["H", 0.0, 0.3333, 0.2592], ["O", 0.4335, 0.0631, 0.7859], ["Y", 0.7125, 0.0393, 0.737], ["Y", 0.4725, 0.6621, 0.9318], ["O", 0.6953, 0.0308, 0.7901], ["Y", 0.6905, 0.2184, 0.6745], ["La", 0.3402, 0.6259, 0.8621], ["O", 0.0134, 0.0102, 0.9626], ["Y", 0.1214, 0.4366, 0.7968], ["O", 0.1902, 0.8485, 0.9651], ["O", 0.9361, 0.4963, 0.9073], ["O", 0.2173, 0.1555, 0.8579], ["Y", 0.2644, 0.1263, 0.6841], ["O", 0.327, 0.6757, 0.9641], ["O", 0.691, 0.2402, 0.7525], ["O", 0.6422, 0.8084, 0.8971], ["O", 0.9968, 0.0178, 0.639], ["O", 0.4731, 0.8697, 0.8437], ["O", 0.7152, 0.5157, 0.8752], ["O", 0.6927, 0.8961, 0.6971], ["O", 0.6618, 0.3515, 0.6402], ["Y", 0.0414, 0.9107, 0.7377], ["O", 0.3445, 0.1629, 0.964], ["O", 0.2711, 0.9241, 0.9071], ["Y", 0.7544, 0.7403, 0.8623], ["O", 0.5335, 0.3257, 0.8191], ["O", 0.1516, 0.3318, 0.6385], ["O", 0.3471, 0.6924, 0.6381], ["Y", 0.1474, 0.6833, 0.9341], ["O", 0.0987, 0.4366, 0.8474], ["La", 0.2454, 0.2532, 0.9295], ["O", 0.8198, 0.4456, 0.6939], ["O", 0.9004, 0.448, 0.7938], ["La", 0.2649, 0.1656, 0.8004], ["O", 0.7882, 0.7198, 0.8101], ["O", 0.8362, 0.6666, 0.9626], ["O", 0.0129, 0.5179, 0.6396], ["O", 0.772, 0.2371, 0.848], ["O", 0.2153, 0.3068, 0.6944], ["Y", 0.9025, 0.476, 0.8609], ["Y", 0.4545, 0.1305, 0.7375], ["Y", 0.8303, 0.8504, 0.6683], ["O", 0.3829, 0.4644, 0.8984], ["O", 0.5554, 0.5123, 0.7529], ["Y", 0.8463, 0.9505, 0.9298], ["O", 0.4954, 0.2713, 0.6973], ["O", 0.3053, 0.6761, 0.9064], ["O", 0.1651, 0.3428, 0.9636], ["O", 0.2164, 0.6526, 0.6918], ["O", 0.6607, 0.8245, 0.9623], ["O", 0.9792, 0.177, 0.906], ["Y", 0.2985, 0.509, 0.6676], ["O", 0.5141, 0.0154, 0.6409], ["O", 0.2722, 0.1798, 0.7477], ["Y", 0.4591, 0.0825, 0.933], ["O", 0.8337, 0.9795, 0.8483], ["Y", 0.5675, 0.5275, 0.8004], ["Y", 0.004, 0.7003, 0.798], ["O", 0.0281, 0.7137, 0.8467], ["Y", 0.8978, 0.4194, 0.7384], ["Y", 0.6225, 0.4838, 0.6772], ["O", 0.8327, 0.9161, 0.7512], ["Y", 0.6604, 0.0148, 0.8701], ["Y", 0.9984, 0.188, 0.6749], ["Y", 0.1328, 0.9172, 0.8743], ["Y", 0.8646, 0.9628, 0.7991], ["O", 0.2483, 0.9411, 0.7172], ["Y", 0.2414, 0.7144, 0.7382], ["O", 0.5007, 0.4988, 0.9611], ["O", 0.487, 0.5007, 0.6406], ["Y", 0.4966, 0.8555, 0.6734], ["O", 0.3223, 0.4226, 0.7905], ["O", 0.9341, 0.8558, 0.8962], ["O", 0.6642, 0.1169, 0.9121], ["O", 0.847, 0.6748, 0.6414], ["O", 0.0246, 0.0076, 0.6953], ["O", 0.5217, 0.5809, 0.8445], ["O", 0.1337, 0.4657, 0.7473], ["Y", 0.645, 0.7178, 0.7307], ["O", 0.8294, 0.1353, 0.9651], ["Y", 0.027, 0.2006, 0.8568], ["Y", 0.3222, 0.4028, 0.7388], ["O", 0.9995, 0.4917, 0.9637], ["Y", 0.6827, 0.2351, 0.8023], ["Y", 0.8813, 0.2895, 0.9316], ["Y", 0.9989, 0.631, 0.6765], ["O", 0.0135, 0.6786, 0.7444], ["O", 0.8314, 0.1782, 0.6414], ["O", 0.2193, 0.6932, 0.7918], ["O", 0.4728, 0.5766, 0.6991], ["O", 0.0441, 0.1923, 0.8071], ["O", 0.6552, 0.8361, 0.6394], ["La", 0.7045, 0.493, 0.9289], ["O", 0.4841, 0.8073, 0.7494], ["O", 0.0683, 0.931, 0.7872], ["O", 0.7982, 0.689, 0.7006], ["O", 0.3193, 0.1517, 0.6393], ["Y", 0.4525, 0.876, 0.7961], ["O", 0.8683, 0.2239, 0.7076], ["Y", 0.4772, 0.3671, 0.8672], ["O", 0.6748, 0.3123, 0.9623], ["O", 0.5493, 0.0389, 0.7044], ["O", 0.4794, 0.2685, 0.9095]]}, "structure_after_r2scan": {"lattice_angstrom": [[9.228, 5.328, 0.0], [-9.228, 5.328, 0.0], [0.0, 0.0, 45.417]], "sites_fractional": [["Si", 0.9976, 0.4996, 0.604], ["Si", 0.1669, 0.8358, 0.5954], ["Si", 0.9989, 0.0071, 0.6037], ["Si", 0.1611, 0.3329, 0.6031], ["Si", 0.3365, 0.6732, 0.6031], ["Si", 0.3293, 0.1673, 0.6044], ["Si", 0.495, 0.4999, 0.6049], ["Si", 0.6637, 0.8346, 0.6037], ["Si", 0.5036, 0.0041, 0.6048], ["Si", 0.6629, 0.3371, 0.6046], ["Si", 0.8332, 0.6653, 0.6046], ["Si", 0.8308, 0.1693, 0.6049], ["C", 0.1657, 0.6675, 0.5894], ["C", 0.3352, 0.0025, 0.59], ["C", 0.1655, 0.1686, 0.5893], ["C", 0.3305, 0.5022, 0.5901], ["C", 0.5005, 0.8378, 0.5892], ["C", 0.4962, 0.3342, 0.5903], ["C", 0.6661, 0.6668, 0.5909], ["C", 0.8308, 0.0022, 0.5899], ["C", 0.6658, 0.1709, 0.5905], ["C", 0.8322, 0.5012, 0.59], ["C", 0.9985, 0.8361, 0.5904], ["C", 0.9964, 0.334, 0.5895], ["Si", 0.1665, 0.666, 0.5472], ["Si", 0.3347, 0.001, 0.5475], ["Si", 0.1665, 0.1676, 0.5481], ["Si", 0.3332, 0.5002, 0.5484], ["Si", 0.5008, 0.8344, 0.5481], ["Si", 0.4991, 0.3338, 0.5487], ["Si", 0.6662, 0.6658, 0.5488], ["Si", 0.8328, 0.0011, 0.5484], ["Si", 0.667, 0.1674, 0.5487], ["Si", 0.8323, 0.4993, 0.5485], ["Si", 0.9989, 0.8336, 0.5475], ["Si", 0.9984, 0.3328, 0.5483], ["C", 0.1667, 0.5, 0.5342], ["C", 0.3333, 0.8333, 0.5342], ["C", 0.1667, 1.0, 0.5342], ["C", 0.3333, 0.3333, 0.5342], ["C", 0.5, 0.6667, 0.5342], ["C", 0.5, 0.1667, 0.5342], ["C", 0.6667, 0.5, 0.5342], ["C", 0.8333, 0.8333, 0.5342], ["C", 0.6667, 1.0, 0.5342], ["C", 0.8333, 0.3333, 0.5342], ["C", 0.0, 0.6667, 0.5342], ["C", 0.0, 0.1667, 0.5342], ["Si", 0.1667, 0.5, 0.4925], ["Si", 0.3333, 0.8333, 0.4925], ["Si", 0.1667, 1.0, 0.4925], ["Si", 0.3333, 0.3333, 0.4925], ["Si", 0.5, 0.6667, 0.4925], ["Si", 0.5, 0.1667, 0.4925], ["Si", 0.6667, 0.5, 0.4925], ["Si", 0.8333, 0.8333, 0.4925], ["Si", 0.6667, 1.0, 0.4925], ["Si", 0.8333, 0.3333, 0.4925], ["Si", 0.0, 0.6667, 0.4925], ["Si", 0.0, 0.1667, 0.4925], ["C", 0.1667, 0.6667, 0.4786], ["C", 0.3333, 0.0, 0.4786], ["C", 0.1667, 0.1667, 0.4786], ["C", 0.3333, 0.5, 0.4786], ["C", 0.5, 0.8333, 0.4786], ["C", 0.5, 0.3333, 0.4786], ["C", 0.6667, 0.6667, 0.4786], ["C", 0.8333, 0.0, 0.4786], ["C", 0.6667, 0.1667, 0.4786], ["C", 0.8333, 0.5, 0.4786], ["C", 0.0, 0.8333, 0.4786], ["C", 0.0, 0.3333, 0.4786], ["Si", 0.1667, 0.6667, 0.4371], ["Si", 0.3333, 0.0, 0.4371], ["Si", 0.1667, 0.1667, 0.4371], ["Si", 0.3333, 0.5, 0.4371], ["Si", 0.5, 0.8333, 0.4371], ["Si", 0.5, 0.3333, 0.4371], ["Si", 0.6667, 0.6667, 0.4371], ["Si", 0.8333, 0.0, 0.4371], ["Si", 0.6667, 0.1667, 0.4371], ["Si", 0.8333, 0.5, 0.4371], ["Si", 0.0, 0.8333, 0.4371], ["Si", 0.0, 0.3333, 0.4371], ["C", 1.0, 0.5, 0.4233], ["C", 0.1667, 0.8333, 0.4233], ["C", 0.0, 0.0, 0.4233], ["C", 0.1667, 0.3333, 0.4233], ["C", 0.3333, 0.6667, 0.4233], ["C", 0.3333, 0.1667, 0.4233], ["C", 0.5, 0.5, 0.4233], ["C", 0.6667, 0.8333, 0.4233], ["C", 0.5, 1.0, 0.4233], ["C", 0.6667, 0.3333, 0.4233], ["C", 0.8333, 0.6667, 0.4233], ["C", 0.8333, 0.1667, 0.4233], ["Si", 1.0, 0.5, 0.3816], ["Si", 0.1667, 0.8333, 0.3816], ["Si", 0.0, 0.0, 0.3816], ["Si", 0.1667, 0.3333, 0.3816], ["Si", 0.3333, 0.6667, 0.3816], ["Si", 0.3333, 0.1667, 0.3816], ["Si", 0.5, 0.5, 0.3816], ["Si", 0.6667, 0.8333, 0.3816], ["Si", 0.5, 1.0, 0.3816], ["Si", 0.6667, 0.3333, 0.3816], ["Si", 0.8333, 0.6667, 0.3816], ["Si", 0.8333, 0.1667, 0.3816], ["C", 0.1667, 0.6667, 0.3678], ["C", 0.3333, 0.0, 0.3678], ["C", 0.1667, 0.1667, 0.3678], ["C", 0.3333, 0.5, 0.3678], ["C", 0.5, 0.8333, 0.3678], ["C", 0.5, 0.3333, 0.3678], ["C", 0.6667, 0.6667, 0.3678], ["C", 0.8333, 0.0, 0.3678], ["C", 0.6667, 0.1667, 0.3678], ["C", 0.8333, 0.5, 0.3678], ["C", 0.0, 0.8333, 0.3678], ["C", 0.0, 0.3333, 0.3678], ["H", 0.1667, 0.6667, 0.3442], ["H", 0.3333, 0.0, 0.3442], ["H", 0.1667, 0.1667, 0.3442], ["H", 0.3333, 0.5, 0.3442], ["H", 0.5, 0.8333, 0.3442], ["H", 0.5, 0.3333, 0.3442], ["H", 0.6667, 0.6667, 0.3442], ["H", 0.8333, 0.0, 0.3442], ["H", 0.6667, 0.1667, 0.3442], ["H", 0.8333, 0.5, 0.3442], ["H", 0.0, 0.8333, 0.3442], ["H", 0.0, 0.3333, 0.3442], ["Si", 0.998, 0.494, 0.9994], ["Si", 0.1703, 0.8327, 0.9998], ["Si", 0.0047, 0.9998, 0.9982], ["Si", 0.1667, 0.3339, 0.9994], ["Si", 0.328, 0.6636, 0.9999], ["Si", 0.3355, 0.1668, 0.9997], ["Si", 0.5012, 0.4984, 0.998], ["Si", 0.6676, 0.8291, 0.9987], ["Si", 0.501, 0.9974, 0.0089], ["Si", 0.6683, 0.3288, 0.9986], ["Si", 0.8356, 0.666, 0.9981], ["Si", 0.8352, 0.1565, 0.0005], ["C", 0.1638, 0.6632, 0.014], ["C", 0.335, 0.0002, 0.0147], ["C", 0.1689, 0.1668, 0.0132], ["C", 0.3352, 0.5, 0.0131], ["C", 0.5, 0.8296, 0.0136], ["C", 0.5029, 0.3325, 0.0127], ["C", 0.6673, 0.664, 0.0128], ["C", 0.8344, 0.9925, 0.0139], ["C", 0.6695, 0.1643, 0.014], ["C", 0.8325, 0.497, 0.0128], ["C", 0.0027, 0.8325, 0.0127], ["C", 0.9984, 0.3286, 0.0138], ["Si", 0.165, 0.6651, 0.0552], ["Si", 0.3328, 0.0002, 0.0565], ["Si", 0.1668, 0.167, 0.0548], ["Si", 0.3335, 0.4996, 0.0548], ["Si", 0.5001, 0.8319, 0.0561], ["Si", 0.5008, 0.3343, 0.0547], ["Si", 0.6672, 0.6662, 0.0546], ["Si", 0.8342, 0.9981, 0.0551], ["Si", 0.6678, 0.1674, 0.0563], ["Si", 0.8328, 0.4999, 0.0546], ["Si", 0.9998, 0.8327, 0.0546], ["Si", 0.0001, 0.3325, 0.0551], ["C", 0.1667, 0.5, 0.0692], ["C", 0.3333, 0.8333, 0.0692], ["C", 0.1667, 1.0, 0.0692], ["C", 0.3333, 0.3333, 0.0692], ["C", 0.5, 0.6667, 0.0692], ["C", 0.5, 0.1667, 0.0692], ["C", 0.6667, 0.5, 0.0692], ["C", 0.8333, 0.8333, 0.0692], ["C", 0.6667, 1.0, 0.0692], ["C", 0.8333, 0.3333, 0.0692], ["C", 0.0, 0.6667, 0.0692], ["C", 0.0, 0.1667, 0.0692], ["Si", 0.1667, 0.5, 0.1109], ["Si", 0.3333, 0.8333, 0.1109], ["Si", 0.1667, 1.0, 0.1109], ["Si", 0.3333, 0.3333, 0.1109], ["Si", 0.5, 0.6667, 0.1109], ["Si", 0.5, 0.1667, 0.1109], ["Si", 0.6667, 0.5, 0.1109], ["Si", 0.8333, 0.8333, 0.1109], ["Si", 0.6667, 1.0, 0.1109], ["Si", 0.8333, 0.3333, 0.1109], ["Si", 0.0, 0.6667, 0.1109], ["Si", 0.0, 0.1667, 0.1109], ["C", 0.1667, 0.6667, 0.1248], ["C", 0.3333, 0.0, 0.1248], ["C", 0.1667, 0.1667, 0.1248], ["C", 0.3333, 0.5, 0.1248], ["C", 0.5, 0.8333, 0.1248], ["C", 0.5, 0.3333, 0.1248], ["C", 0.6667, 0.6667, 0.1248], ["C", 0.8333, 0.0, 0.1248], ["C", 0.6667, 0.1667, 0.1248], ["C", 0.8333, 0.5, 0.1248], ["C", 0.0, 0.8333, 0.1248], ["C", 0.0, 0.3333, 0.1248], ["Si", 0.1667, 0.6667, 0.1663], ["Si", 0.3333, 0.0, 0.1663], ["Si", 0.1667, 0.1667, 0.1663], ["Si", 0.3333, 0.5, 0.1663], ["Si", 0.5, 0.8333, 0.1663], ["Si", 0.5, 0.3333, 0.1663], ["Si", 0.6667, 0.6667, 0.1663], ["Si", 0.8333, 0.0, 0.1663], ["Si", 0.6667, 0.1667, 0.1663], ["Si", 0.8333, 0.5, 0.1663], ["Si", 0.0, 0.8333, 0.1663], ["Si", 0.0, 0.3333, 0.1663], ["C", 1.0, 0.5, 0.1801], ["C", 0.1667, 0.8333, 0.1801], ["C", 0.0, 0.0, 0.1801], ["C", 0.1667, 0.3333, 0.1801], ["C", 0.3333, 0.6667, 0.1801], ["C", 0.3333, 0.1667, 0.1801], ["C", 0.5, 0.5, 0.1801], ["C", 0.6667, 0.8333, 0.1801], ["C", 0.5, 1.0, 0.1801], ["C", 0.6667, 0.3333, 0.1801], ["C", 0.8333, 0.6667, 0.1801], ["C", 0.8333, 0.1667, 0.1801], ["Si", 1.0, 0.5, 0.2218], ["Si", 0.1667, 0.8333, 0.2218], ["Si", 0.0, 0.0, 0.2218], ["Si", 0.1667, 0.3333, 0.2218], ["Si", 0.3333, 0.6667, 0.2218], ["Si", 0.3333, 0.1667, 0.2218], ["Si", 0.5, 0.5, 0.2218], ["Si", 0.6667, 0.8333, 0.2218], ["Si", 0.5, 1.0, 0.2218], ["Si", 0.6667, 0.3333, 0.2218], ["Si", 0.8333, 0.6667, 0.2218], ["Si", 0.8333, 0.1667, 0.2218], ["C", 0.1667, 0.6667, 0.2356], ["C", 0.3333, 0.0, 0.2356], ["C", 0.1667, 0.1667, 0.2356], ["C", 0.3333, 0.5, 0.2356], ["C", 0.5, 0.8333, 0.2356], ["C", 0.5, 0.3333, 0.2356], ["C", 0.6667, 0.6667, 0.2356], ["C", 0.8333, 0.0, 0.2356], ["C", 0.6667, 0.1667, 0.2356], ["C", 0.8333, 0.5, 0.2356], ["C", 0.0, 0.8333, 0.2356], ["C", 0.0, 0.3333, 0.2356], ["H", 0.1667, 0.6667, 0.2592], ["H", 0.3333, 0.0, 0.2592], ["H", 0.1667, 0.1667, 0.2592], ["H", 0.3333, 0.5, 0.2592], ["H", 0.5, 0.8333, 0.2592], ["H", 0.5, 0.3333, 0.2592], ["H", 0.6667, 0.6667, 0.2592], ["H", 0.8333, 0.0, 0.2592], ["H", 0.6667, 0.1667, 0.2592], ["H", 0.8333, 0.5, 0.2592], ["H", 0.0, 0.8333, 0.2592], ["H", 0.0, 0.3333, 0.2592], ["O", 0.4266, 0.052, 0.786], ["Y", 0.7074, 0.0284, 0.7369], ["Y", 0.4619, 0.6519, 0.9322], ["O", 0.6869, 0.0179, 0.79], ["Y", 0.6881, 0.2107, 0.6738], ["La", 0.3281, 0.6175, 0.8625], ["O", 0.0111, 0.0092, 0.9624], ["Y", 0.1129, 0.4254, 0.7969], ["O", 0.1995, 0.8504, 0.9649], ["O", 0.9238, 0.4866, 0.9073], ["O", 0.2013, 0.1461, 0.8578], ["Y", 0.2578, 0.1148, 0.6838], ["O", 0.3238, 0.6742, 0.9644], ["O", 0.6854, 0.2285, 0.7528], ["O", 0.6321, 0.7963, 0.8977], ["O", 0.9935, 0.0103, 0.6393], ["O", 0.4672, 0.8612, 0.8438], ["O", 0.6997, 0.5022, 0.8757], ["O", 0.6881, 0.8849, 0.6974], ["O", 0.6597, 0.3472, 0.6404], ["Y", 0.0442, 0.9103, 0.7389], ["O", 0.34, 0.1593, 0.964], ["O", 0.2496, 0.9154, 0.9061], ["Y", 0.7398, 0.7262, 0.8623], ["O", 0.5232, 0.3128, 0.8199], ["O", 0.1474, 0.3254, 0.6387], ["O", 0.3428, 0.687, 0.6387], ["Y", 0.1368, 0.677, 0.9341], ["O", 0.0893, 0.4292, 0.8474], ["La", 0.2277, 0.2393, 0.9293], ["O", 0.8116, 0.4339, 0.6943], ["O", 0.8913, 0.4351, 0.794], ["La", 0.2555, 0.1549, 0.801], ["O", 0.775, 0.7064, 0.8108], ["O", 0.8345, 0.6655, 0.9622], ["O", 0.0099, 0.5116, 0.6394], ["O", 0.7709, 0.2226, 0.8486], ["O", 0.2091, 0.2952, 0.6945], ["Y", 0.8898, 0.4654, 0.861], ["Y", 0.4493, 0.1197, 0.7375], ["Y", 0.8259, 0.8396, 0.6685], ["O", 0.3703, 0.4555, 0.8994], ["O", 0.5452, 0.4992, 0.7534], ["Y", 0.8389, 0.938, 0.9304], ["O", 0.485, 0.2611, 0.6982], ["O", 0.2988, 0.6755, 0.9068], ["O", 0.1669, 0.3418, 0.9637], ["O", 0.1965, 0.6322, 0.6924], ["O", 0.6541, 0.8203, 0.9626], ["O", 0.9593, 0.1613, 0.9057], ["Y", 0.2893, 0.5009, 0.668], ["O", 0.5118, 0.0112, 0.6409], ["O", 0.2581, 0.1618, 0.748], ["Y", 0.4357, 0.068, 0.9315], ["O", 0.8233, 0.9644, 0.8485], ["Y", 0.556, 0.5138, 0.8008], ["Y", 0.9943, 0.6869, 0.7979], ["O", 0.0136, 0.7, 0.8467], ["Y", 0.8917, 0.4086, 0.7383], ["Y", 0.6103, 0.4703, 0.6771], ["O", 0.8273, 0.9044, 0.7514], ["Y", 0.6508, 0.0006, 0.8713], ["Y", 0.9936, 0.1777, 0.6746], ["Y", 0.1133, 0.9063, 0.8729], ["Y", 0.8552, 0.9498, 0.7994], ["O", 0.2447, 0.9295, 0.7173], ["Y", 0.2327, 0.7036, 0.738], ["O", 0.5016, 0.4973, 0.9615], ["O", 0.4832, 0.4979, 0.6409], ["Y", 0.4978, 0.8502, 0.6725], ["O", 0.3116, 0.4062, 0.7907], ["O", 0.919, 0.8391, 0.8967], ["O", 0.6439, 0.102, 0.9129], ["O", 0.8484, 0.6721, 0.641], ["O", 0.0195, 0.9951, 0.6957], ["O", 0.5072, 0.5692, 0.8446], ["O", 0.126, 0.4542, 0.7477], ["Y", 0.6384, 0.7052, 0.7309], ["O", 0.8246, 0.1321, 0.9654], ["Y", 0.0083, 0.1915, 0.8562], ["Y", 0.3128, 0.3898, 0.7388], ["O", 0.9958, 0.4865, 0.9636], ["Y", 0.6748, 0.2209, 0.8026], ["Y", 0.8628, 0.2782, 0.9315], ["Y", 0.988, 0.6186, 0.6758], ["O", 0.0072, 0.6708, 0.7454], ["O", 0.8289, 0.1725, 0.6413], ["O", 0.2113, 0.682, 0.7922], ["O", 0.4615, 0.5655, 0.7001], ["O", 0.0312, 0.1814, 0.807], ["O", 0.6554, 0.8333, 0.6394], ["La", 0.6931, 0.4869, 0.9293], ["O", 0.4758, 0.7953, 0.7497], ["O", 0.0596, 0.9196, 0.789], ["O", 0.782, 0.6715, 0.6999], ["O", 0.3183, 0.1478, 0.6394], ["Y", 0.4445, 0.8643, 0.7961], ["O", 0.8635, 0.2135, 0.7076], ["Y", 0.4606, 0.3557, 0.8674], ["O", 0.6709, 0.3084, 0.9624], ["O", 0.5465, 0.031, 0.7042], ["O", 0.4604, 0.2537, 0.9088]]}, "definitions": "The barrier for holes is the channel's valence edge less the insulator's, and that for electrons is the insulator's conduction edge less the channel's. By our own rule, the glass's valence edge passes over one filled level for every 20 anions, which in oxides usually puts it 0.2 to 0.7 eV under the highest, and with nitrogen can put it further. Its conduction edge passes over up to as many empty levels that are spread over fewer than ten atoms.", "notes_on_the_results": {"caveats": ["Half or more of this design's stacks partly crystallised, so its mean barriers aren't those of a wholly amorphous insulator."]}, "run_times": ["r²SCAN and HSE06 on the channel's crystal (8 atoms): 8 s on 16 vCPUs (Intel Xeon).", "melt, quench and vibrations of the glass with PET-MAD, 6 runs (100 atoms): 885 to 1,551 s each on 4 vCPUs (AMD EPYC, Intel Xeon).", "r²SCAN relaxation of the glass in the DFT code, 6 runs (100 atoms): 104 to 495 s each on 16 vCPUs (AMD EPYC, Intel Xeon).", "levels of the glass in the DFT code, once with HSE06 and twice with dielectric-dependent PBE0, 6 runs (100 atoms): 211 to 516 s each on 16 vCPUs (AMD EPYC, Intel Xeon).", "melt and quench of the insulator on the channel with PET-MAD, 10 runs (270 atoms): 835 to 1,070 s each on 16 vCPUs (AMD EPYC, Intel Xeon).", "r²SCAN relaxation of the stack in the DFT code, 10 runs (366 atoms): 202 to 827 s each on 16 vCPUs (Intel Xeon)."]}